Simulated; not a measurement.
{"formula": "LaPoI", "space_group": "Pmmn", "property": "refractive index and optical absorption", "method": {"name": "r²SCAN with spin–orbit coupling, by independent particles, with the shift that would give HSE06's gap without the coupling, and without excitons, local fields or phonons", "program": "dft", "known_error": "In our tests it missed 15 measured gaps of compounds of Tl, Pb or Bi by 0.4 eV on average, mostly too low, and eight refractive indices were 4% too high."}, "notes": ["Each transition is smeared by 0.1 eV, which limits how well an onset is placed.", "Local fields would lower the index and the absorption most for light polarised perpendicular to its layers. In our tests on four layered semiconductors, that index less the one within the layers was 0.2 to 0.6 too high, so a large birefringence may be half the real one, and a small one many times too small or of the wrong sign. r²SCAN misplaces the f levels of La, so the transitions from or to them are unreliable.", "The remaining notes are on the crystal's structure and ground state.", "Nearly all the compounds of Po from which the hull is built are copies of like elements' compounds, so a missing competing phase is likelier than usual.", "Without spin–orbit coupling, the gap in r²SCAN+rVV10 of a compound of Pb, Bi or Po can be far wider than the real one, as it is in PbTe and Bi₂Te₃.", "With spin–orbit coupling a gap in r²SCAN+rVV10 is usually too narrow, so it needn't be nearer the real one than the gap without."], "values": {"refractive_index_at_long_wavelengths": 2.57, "electronic_permittivity": 6.62, "refractive_index_at_589_nm": 3.47, "refractive_index_at_589_nm_by_polarisation": {"along a": 3.2, "along b": 4.21, "along c": 2.85}, "birefringence_at_long_wavelengths": 0.349, "birefringence_at_589_nm": 1.361, "abbe_number": null, "onset_of_direct_absorption_at_1_per_μm_eV": 2.0, "onset_above_band_gap_eV": 0.39, "onset_of_direct_absorption_at_10_per_μm_eV": 2.16, "direct_absorption_at_589_nm_per_μm": 5.9, "efficiency_of_an_ideal_solar_cell_0.5_μm_thick_by_direct_absorption_percent": 18.4}, "structure": {"origin_choice": 2, "cell": {"a": 4.663, "b": 6.5, "c": 8.785}, "sites": [["La", "2a", 0.25, 0.25, 0.1496], ["Po", "2b", 0.25, 0.75, 0.118], ["I", "2b", 0.25, 0.75, 0.6034]], "relaxed_in": "r²SCAN+rVV10", "starting_structure": "a guess, made by putting other elements into another crystal's structure, with its cell estimated from like compounds, by learned potentials and a fit to DFT's volumes"}, "ground_state": {"method": "r²SCAN+rVV10", "program": "dft", "energy_above_hull_meV_per_atom": 72, "magnetic_order": "none"}, "notes_on_the_results": {"notes": ["Every transition is moved up by 0.22 eV, which without the coupling would make the least direct gap 2.22 eV, as in HSE06. The coupling narrows r²SCAN's least direct gap by 0.59 eV, to 1.41 eV, which the shift makes 1.64 eV. It narrows r²SCAN's band gap by 0.59 eV, and the same change turns the 2.19 eV in HSE06 into 1.61 eV.", "Direct absorption that is under 1 per μm, but can still matter in a thick piece, begins at the least direct gap of 1.64 eV. The absorption at 589 nm is rough: near that height above the edge, a sum on this k-mesh without the coupling can give over three times the converged absorption. The absorption that is given below without the coupling is the converged one.", "Some polarisation reaches 1 per μm at 1.97 eV, and at 2.12 eV all of them do, a spread of 0.15 eV. By axis, it is first reached at 1.97 eV along a, 1.99 eV along b and 2.12 eV along c.", "Up to 9 eV, the mean ε₂, smoothed by 0.1 eV, has peaks of 6.1 at 2.5 eV and 7.0 at 4.9 eV.", "Light of 589 nm lies above the direct gap, so the index there is the real part of a complex one, which we haven't tested and which can change fast with the wavelength. The mean index doesn't rise from 656 nm to 486, where it is 3.07 and 2.97, so it has no Abbe number.", "Sunlight (AM1.5G) offers 25.3 mA/cm² above the band gap of 1.61 eV, of which a film 500 nm thick on a mirror, with no reflection at its front, absorbs 15.5. With only the radiative loss of a perfect absorber with that gap, a film's efficiency would be 18.4%.", "Without the coupling, by the same functional and shift, absorption would reach 1 per μm at 2.54 eV, which is 0.35 eV above its band gap of 2.19 eV; the spread between polarisations would be 0.19 eV; the index at 589 nm would be 2.89; a film's efficiency would be 11.0%.", "HSE06's own gap with the coupling is 1.50 eV, where this spectrum takes 1.61."]}, "run_times": {"this_property": ["r²SCAN single point, 2 runs (6 atoms): 9 s (36 k-points) and 22 s (144 k-points) on 4 vCPUs (Intel Xeon).", "r²SCAN single point with band energies, 3 runs (6 atoms, 36 k-points): from 10 s (bands at 7 k-points) to 23 s (bands at 79 k-points) on 4 vCPUs (Intel Xeon), summing to 52 s.", "HSE06 single point with band energies (6 atoms, 54 k-points, bands at 7 k-points): 19 s on 16 vCPUs (AMD EPYC).", "r²SCAN+SOC single point with band energies (6 atoms, 36 k-points, with a search for the band edges over many further k-points): 3.8 min on 16 vCPUs (Intel Xeon).", "r²SCAN+SOC single point with independent-particle optics (6 atoms, 108 k-points, 2,916-point k-mesh for the optics, 138 empty bands): 26 min on 32 vCPUs (Intel Xeon).", "r²SCAN single point with independent-particle optics (6 atoms, 108 k-points, 2,916-point k-mesh for the optics, 69 empty bands): 5.3 min on 16 vCPUs (Intel Xeon).", "r²SCAN single point with independent-particle optics (6 atoms, 72 k-points, 69 empty bands, k·p interpolation between the k-points): 5.8 min on 4 vCPUs (Intel Xeon).", "Together these used 17 vCPU-hours."]}}